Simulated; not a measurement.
{"formula": "InSb", "space_group": "F-43m", "property": "the gap and the moments in a hybrid functional", "method": {"name": "a hybrid functional, starting from the crystal as relaxed in r²SCAN+rVV10", "program": "dft", "settings": {"hybrid": "r2SCANh"}, "run_in": "r²SCANh", "as_run": ["The DFT code calculated the crystal as relaxed in r²SCAN+rVV10, with no atom moved, in r²SCANh, which has 10% exact exchange at every range, with the rest of exchange and correlation from r²SCAN."], "in_general": "Bands and any moments are made self-consistent in the hybrid from the ground state's magnetic order, with atoms held and without spin–orbit coupling. The less a crystal screens, the more exact exchange it needs. In our tests against 125 nonmagnetic solids' measured gaps, HSE06 was mostly nearer where PBE0 gave under 5 eV, which averaged 0.5 too wide. PBE0 was nearer above. Beyond 6.5 eV both fell short. The DFT code gives the levels and the moments, and our own scripts find the band edges among them."}, "notes": ["The DFT code calculated the crystal as relaxed in r²SCAN+rVV10, with no atom moved, in r²SCANh, which has 10% exact exchange at every range, with the rest of exchange and correlation from r²SCAN."], "structure": {"cell": {"a": 6.522}, "sites": [["In", "4a", 0, 0, 0], ["Sb", "4c", 0.25, 0.25, 0.25]], "relaxed_in": "r²SCAN+rVV10", "starting_structure": "a measured one from the Crystallography Open Database"}, "values": {"band_gap_by_r²SCANh_in_eV": 0.51}, "notes_on_the_results": {"notes": ["Band gap (r²SCANh): 0.51 eV, direct, at Γ. r²SCAN+rVV10's own gap is 0.11 eV, and direct."]}, "run_times": {"this_calculation": ["r²SCANh single point (2 atoms, 6×6×6 k-mesh): 5 s on 16 vCPUs (Intel Xeon).", "r²SCANh single point with band energies (2 atoms, 6×6×6 k-mesh, bands at 2 k-points): 10 s on 16 vCPUs (Intel Xeon).", "Together these used 4.0 vCPU-minutes."]}}